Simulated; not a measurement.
{"formula": "C14H10Cl2N2", "space_group": "P2_1/c", "property": "orbital make-up of the electronic states", "method": {"name": "r²SCAN+rVV10, with Löwdin's projections of the states", "program": "our DFT code", "known_error": "In our tests on 61 crystals, our DFT code and VASP agreed within 0.05 eV on a centre and 1 point on a share nine times in ten, but another choice of orbitals often changes a share by 10 to 60% of itself, and typically moves a centre by 0.1 eV, or by 0.3 for an early metal's d and 0.7 for a metal's p."}, "notes": ["Our DFT code projects the states on free atoms' orbitals, made orthogonal by Löwdin's method, and our own script averages over energy, so counts and shares are approximate.", "A shell's centre is the mean energy of the middle 80% of its filled states, over all its element's atoms, and its marks are the means around their 10% and 90% points. Its count includes its share of the bonds, so a formally empty shell has one too.", "Energies are from the valence-band top, and states are counted down to −12 eV. A shell may have gaps between its marks, so its centre is a mean and needn't be a level. Weight in a distant band can pull a mark far out, and the centre too.", "The shares of the highest filled and the lowest empty state are means over any states that are degenerate with them. Those within 0.3 eV can differ, since a flatter band nearby can outweigh that state.", "The rest of the states lies in shells that aren't named, such as most elements' outer s, or in no orbital, as between the atoms.", "The remaining notes are on the crystal's structure and ground state.", "In a crystal of molecules, the gap in r²SCAN+rVV10 was typically 35 to 45% narrower than by G₀W₀ in our tests."], "caution": "Some of these results are doubtful; see the notes after them.", "structure": {"cell": {"a": 3.769, "b": 13.37, "c": 11.616, "beta": 92.89}, "sites": [["C", "4e", 0.0212, 0.1472, 0.1214], ["C", "4e", 0.0222, 0.2442, 0.0804], ["C", "4e", 0.1673, 0.1262, 0.2311], ["C", "4e", 0.1698, 0.1773, 0.6473], ["C", "4e", 0.1707, 0.0757, 0.6036], ["C", "4e", 0.316, 0.2019, 0.2996], ["C", "4e", 0.3158, 0.2012, 0.7575], ["H", "4e", 0.0895, 0.7384, 1.0049], ["H", "4e", 0.095, 0.5878, 0.4316], ["H", "4e", 0.1655, 0.0505, 0.264], ["H", "4e", 0.3361, 0.02, 0.649], ["H", "4e", 0.4309, 0.1852, 0.3848], ["N", "4e", 0.0216, 0.55, 0.9865], ["Cl", "4e", 0.4932, 0.1078, 0.8477]], "relaxed_in": "r²SCAN+rVV10", "starting_structure": "a measured one from the Crystallography Open Database"}, "values": {"filled_shells": {"C 2p": {"electrons_per_atom": 2.8, "centre_eV": -5.06, "lower_mark_eV": -9.7, "upper_mark_eV": -1.2}, "H 1s": {"electrons_per_atom": 0.7, "centre_eV": -6.05, "lower_mark_eV": -10.0, "upper_mark_eV": -3.2}, "N 2p": {"electrons_per_atom": 3.3, "centre_eV": -3.9, "lower_mark_eV": -8.7, "upper_mark_eV": -0.4}, "Cl 3p": {"electrons_per_atom": 5.1, "centre_eV": -3.54, "lower_mark_eV": -6.7, "upper_mark_eV": -1.7}}, "shares_within_0.3_eV_of_the_valence_band_top_percent": {"C 2p": 68, "N 2p": 26, "Cl 3p": 4, "H 1s": 1, "the rest": 2}, "shares_within_0.3_eV_of_the_conduction_band_bottom_percent": {"C 2p": 81, "N 2p": 15, "Cl 3p": 1, "the rest": 3}, "shares_of_the_highest_filled_state_percent": {"C 2p": 66, "N 2p": 28, "Cl 3p": 3, "the rest": 2}, "shares_of_the_lowest_empty_state_percent": {"C 2p": 79, "N 2p": 15, "Cl 3p": 1, "H 1s": 1, "the rest": 4}}, "ground_state": {"method": "r²SCAN+rVV10", "program": "our DFT code", "energy_above_hull_meV_per_atom": 355, "magnetic_order": "none"}, "notes_on_the_results": {"notes": ["What a shell has below the lowest energy that is counted, as in the 2s bands of N, O and F, is left out, so its count can be short. That limit may run through a band here, so the marks and centres of H 1s may depend on it.", "The remaining notes are on the crystal's structure and ground state.", "Its volume ends 9% smaller than in the measured structure from which it began. The calculation leaves out thermal and zero-point expansion."]}, "run_times": {"this_property": ["Our DFT code, r²SCAN+rVV10 single point with density of states (56 atoms, 63 k-points, 375-point k-mesh for the density of states): 2.6 min on 16 vCPUs (Intel Xeon)."]}}